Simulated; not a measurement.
{"formula": "AgB3O5", "space_group": "Pna2_1", "property": "Raman spectrum", "method": {"name": "harmonic modes at Γ, from force constants, Born charges and Raman tensors by perturbation theory in r²SCAN, with Placzek's formula for a powder's areas at 532 nm and 300 K, off resonance", "program": "The DFT code, with our own scripts for the modes, their symmetries and their areas", "known_error": "In our tests on 40 insulators, half of 110 measured Raman lines were met within 1.4%, and nine in ten within 7%; the line of largest area was the one that is measured strongest in 8 of 10 crystals (whose spectra we took from memory), and no efficiency was set against a measured one."}, "notes": ["Strongest means of largest area. Widths aren't calculated, and a narrow line may stand taller.", "Only a few kinds of bond are examined in naming a mode's motion, so it may also stretch others.", "Polar modes are given at their transverse frequencies, with only the Raman area that is scattered within about 15 cm⁻¹ of those. Their longitudinal and oblique waves scatter at other frequencies, and are left out of the lines, the total and the shares.", "Stability away from Γ wasn't calculated.", "The remaining notes are on the crystal's structure and ground state.", "r²SCAN puts Cu's and Ag's filled d levels too high, so such a compound's gap is typically 0.8 to 1.5 eV too narrow, and can close."], "caution": "Some of these results are doubtful; see the notes after them.", "structure": {"cell": {"a": 10.349, "b": 8.317, "c": 3.874}, "sites": [["Ag", "4a", 0.0776, 0.0877, 0], ["B", "4a", 0.028, 0.3981, 0.4226], ["B", "4a", 0.1636, 0.7447, 0.1554], ["B", "4a", 0.1861, 0.4584, 0.9647], ["O", "4a", 0.035, 0.7448, 0.0617], ["O", "4a", 0.0727, 0.5072, 0.7214], ["O", "4a", 0.1324, 0.3518, 0.2137], ["O", "4a", 0.2058, 0.8882, 0.2849], ["O", "4a", 0.2352, 0.6095, 0.1166]], "relaxed_in": "r²SCAN", "starting_structure": "a calculated one from the Materials Project"}, "values": {"lines_allowed_by_symmetry": 105, "strongest_line_cm-1": 98, "strongest_line_percent_of_area": 28, "strongest_line_efficiency_1e-9_per_cm_per_sr": 46, "total_efficiency_1e-9_per_cm_per_sr": 160, "lines": [{"frequency_cm-1": 55, "symmetry": "A2", "area_percent_of_strongest": "<1", "kinetic_energy_and_motion": "Ag 99%"}, {"frequency_cm-1": 72, "symmetry": "B2", "area_percent_of_strongest": "<1", "kinetic_energy_and_motion": "Ag 93%"}, {"frequency_cm-1": 78, "symmetry": "B1", "area_percent_of_strongest": 9, "kinetic_energy_and_motion": "Ag 90%"}, {"frequency_cm-1": 78, "symmetry": "A1", "area_percent_of_strongest": 6, "kinetic_energy_and_motion": "Ag 62%, O 27%"}, {"frequency_cm-1": 84, "symmetry": "B2", "area_percent_of_strongest": 4, "kinetic_energy_and_motion": "Ag 99%"}, {"frequency_cm-1": 89, "symmetry": "B1", "area_percent_of_strongest": 8, "kinetic_energy_and_motion": "Ag 86%"}, {"frequency_cm-1": 90, "symmetry": "A1", "area_percent_of_strongest": 13, "kinetic_energy_and_motion": "Ag 85%"}, {"frequency_cm-1": 93, "symmetry": "A2", "area_percent_of_strongest": 2, "kinetic_energy_and_motion": "Ag 94%"}, {"frequency_cm-1": 98, "symmetry": "A1", "area_percent_of_strongest": 100, "kinetic_energy_and_motion": "Ag 85%"}, {"frequency_cm-1": 99, "symmetry": "A2", "area_percent_of_strongest": "<1", "kinetic_energy_and_motion": "Ag 72%, O 22%"}, {"frequency_cm-1": 115, "symmetry": "B1", "area_percent_of_strongest": 2, "kinetic_energy_and_motion": "Ag 66%, O 25%"}, {"frequency_cm-1": 139, "symmetry": "A2", "area_percent_of_strongest": "<1", "kinetic_energy_and_motion": "O 55%, Ag 29%, B 16%"}, {"frequency_cm-1": 142, "symmetry": "B2", "area_percent_of_strongest": "<1", "kinetic_energy_and_motion": "O 57%, Ag 26%, B 17%"}, {"frequency_cm-1": 157, "symmetry": "B2", "area_percent_of_strongest": 4, "kinetic_energy_and_motion": "O 58%, Ag 29%"}, {"frequency_cm-1": 179, "symmetry": "A1", "area_percent_of_strongest": 4, "kinetic_energy_and_motion": "O 67%, B 18%, Ag 16%"}, {"frequency_cm-1": 197, "symmetry": "B1", "area_percent_of_strongest": 8, "kinetic_energy_and_motion": "O 86%"}, {"frequency_cm-1": 207, "symmetry": "A2", "area_percent_of_strongest": "<1", "kinetic_energy_and_motion": "O 85%"}, {"frequency_cm-1": 220, "symmetry": "B1", "area_percent_of_strongest": 5, "kinetic_energy_and_motion": "O 78%, B 18%"}, {"frequency_cm-1": 220, "symmetry": "A1", "area_percent_of_strongest": 16, "kinetic_energy_and_motion": "O 92%"}, {"frequency_cm-1": 229, "symmetry": "B2", "area_percent_of_strongest": "<1", "kinetic_energy_and_motion": "O 87%"}, {"frequency_cm-1": 242, "symmetry": "A2", "area_percent_of_strongest": "<1", "kinetic_energy_and_motion": "O 86%"}, {"frequency_cm-1": 246, "symmetry": "B2", "area_percent_of_strongest": 7, "kinetic_energy_and_motion": "O 79%, B 20%"}, {"frequency_cm-1": 263, "symmetry": "B1", "area_percent_of_strongest": "<1", "kinetic_energy_and_motion": "O 88%"}, {"frequency_cm-1": 264, "symmetry": "A1", "area_percent_of_strongest": 3, "kinetic_energy_and_motion": "O 84%, B 15%"}, {"frequency_cm-1": 281, "symmetry": "A1", "area_percent_of_strongest": 6, "kinetic_energy_and_motion": "O 92%"}, {"frequency_cm-1": 281, "symmetry": "A2", "area_percent_of_strongest": "<1", "kinetic_energy_and_motion": "O 85%"}, {"frequency_cm-1": 309, "symmetry": "B2", "area_percent_of_strongest": 2, "kinetic_energy_and_motion": "O 92%"}, {"frequency_cm-1": 325, "symmetry": "B1", "area_percent_of_strongest": "<1", "kinetic_energy_and_motion": "O 86%"}, {"frequency_cm-1": 332, "symmetry": "B2", "area_percent_of_strongest": "<1", "kinetic_energy_and_motion": "O 76%, B 23%"}, {"frequency_cm-1": 338, "symmetry": "A2", "area_percent_of_strongest": "<1", "kinetic_energy_and_motion": "O 84%, B 16%"}, {"frequency_cm-1": 359, "symmetry": "A1", "area_percent_of_strongest": 5, "kinetic_energy_and_motion": "O 78%, B 21%"}, {"frequency_cm-1": 366, "symmetry": "B1", "area_percent_of_strongest": 2, "kinetic_energy_and_motion": "O 85%"}, {"frequency_cm-1": 372, "symmetry": "B2", "area_percent_of_strongest": "<1", "kinetic_energy_and_motion": "O 90%"}, {"frequency_cm-1": 392, "symmetry": "A1", "area_percent_of_strongest": 10, "kinetic_energy_and_motion": "O 72%, B 27%"}, {"frequency_cm-1": 403, "symmetry": "B1", "area_percent_of_strongest": 1, "kinetic_energy_and_motion": "O 87%"}, {"frequency_cm-1": 413, "symmetry": "A2", "area_percent_of_strongest": "<1", "kinetic_energy_and_motion": "O 78%, B 22%"}, {"frequency_cm-1": 430, "symmetry": "A2", "area_percent_of_strongest": "<1", "kinetic_energy_and_motion": "O 92%"}, {"frequency_cm-1": 445, "symmetry": "B2", "area_percent_of_strongest": "<1", "kinetic_energy_and_motion": "O 89%"}, {"frequency_cm-1": 472, "symmetry": "B1", "area_percent_of_strongest": "<1", "kinetic_energy_and_motion": "O 92%"}, {"frequency_cm-1": 501, "symmetry": "A1", "area_percent_of_strongest": 6, "kinetic_energy_and_motion": "O 98%"}, {"frequency_cm-1": 514, "symmetry": "A2", "area_percent_of_strongest": "<1", "kinetic_energy_and_motion": "O 73%, B 27%"}, {"frequency_cm-1": 539, "symmetry": "A1", "area_percent_of_strongest": 13, "kinetic_energy_and_motion": "O 77%, B 23%"}, {"frequency_cm-1": 539, "symmetry": "A2", "area_percent_of_strongest": "<1", "kinetic_energy_and_motion": "O 85%, B 15%"}, {"frequency_cm-1": 557, "symmetry": "B2", "area_percent_of_strongest": 1, "kinetic_energy_and_motion": "O 68%, B 32%"}, {"frequency_cm-1": 558, "symmetry": "B1", "area_percent_of_strongest": "<1", "kinetic_energy_and_motion": "O 60%, B 40%"}, {"frequency_cm-1": 575, "symmetry": "B1", "area_percent_of_strongest": "<1", "kinetic_energy_and_motion": "O 58%, B 42%"}, {"frequency_cm-1": 583, "symmetry": "A2", "area_percent_of_strongest": "<1", "kinetic_energy_and_motion": "O 52%, B 48%"}, {"frequency_cm-1": 585, "symmetry": "B2", "area_percent_of_strongest": "<1", "kinetic_energy_and_motion": "O 54%, B 46%"}, {"frequency_cm-1": 587, "symmetry": "A1", "area_percent_of_strongest": "<1", "kinetic_energy_and_motion": "O 60%, B 40%"}, {"frequency_cm-1": 600, "symmetry": "A2", "area_percent_of_strongest": "<1", "kinetic_energy_and_motion": "O 67%, B 33%"}, {"frequency_cm-1": 602, "symmetry": "B1", "area_percent_of_strongest": "<1", "kinetic_energy_and_motion": "O 63%, B 37%"}, {"frequency_cm-1": 618, "symmetry": "A1", "area_percent_of_strongest": "<1", "kinetic_energy_and_motion": "B 60%, O 40%"}, {"frequency_cm-1": 625, "symmetry": "B2", "area_percent_of_strongest": "<1", "kinetic_energy_and_motion": "O 52%, B 48%"}, {"frequency_cm-1": 631, "symmetry": "A2", "area_percent_of_strongest": 2, "kinetic_energy_and_motion": "B 56%, O 44%; stretches B–O"}, {"frequency_cm-1": 634, "symmetry": "A1", "area_percent_of_strongest": "<1", "kinetic_energy_and_motion": "B 63%, O 37%"}, {"frequency_cm-1": 644, "symmetry": "B1", "area_percent_of_strongest": "<1", "kinetic_energy_and_motion": "B 75%, O 25%"}, {"frequency_cm-1": 649, "symmetry": "A1", "area_percent_of_strongest": 1, "kinetic_energy_and_motion": "B 52%, O 48%"}, {"frequency_cm-1": 650, "symmetry": "B2", "area_percent_of_strongest": 1, "kinetic_energy_and_motion": "O 58%, B 42%"}, {"frequency_cm-1": 650, "symmetry": "A2", "area_percent_of_strongest": "<1", "kinetic_energy_and_motion": "B 69%, O 31%"}, {"frequency_cm-1": 657, "symmetry": "B1", "area_percent_of_strongest": "<1", "kinetic_energy_and_motion": "O 66%, B 34%; stretches B–O"}, {"frequency_cm-1": 657, "symmetry": "A2", "area_percent_of_strongest": "<1", "kinetic_energy_and_motion": "B 56%, O 44%"}, {"frequency_cm-1": 671, "symmetry": "B2", "area_percent_of_strongest": 1, "kinetic_energy_and_motion": "O 63%, B 37%"}, {"frequency_cm-1": 678, "symmetry": "A1", "area_percent_of_strongest": 6, "kinetic_energy_and_motion": "O 61%, B 39%"}, {"frequency_cm-1": 732, "symmetry": "B2", "area_percent_of_strongest": 2, "kinetic_energy_and_motion": "O 65%, B 35%"}, {"frequency_cm-1": 734, "symmetry": "A2", "area_percent_of_strongest": "<1", "kinetic_energy_and_motion": "O 88%; stretches B–O"}, {"frequency_cm-1": 736, "symmetry": "A1", "area_percent_of_strongest": 1, "kinetic_energy_and_motion": "O 90%; stretches B–O"}, {"frequency_cm-1": 741, "symmetry": "A1", "area_percent_of_strongest": 3, "kinetic_energy_and_motion": "O 91%; stretches B–O"}, {"frequency_cm-1": 759, "symmetry": "B1", "area_percent_of_strongest": "<1", "kinetic_energy_and_motion": "O 90%"}, {"frequency_cm-1": 765, "symmetry": "B2", "area_percent_of_strongest": "<1", "kinetic_energy_and_motion": "O 79%, B 21%; stretches B–O"}, {"frequency_cm-1": 770, "symmetry": "A2", "area_percent_of_strongest": 1, "kinetic_energy_and_motion": "O 90%"}, {"frequency_cm-1": 803, "symmetry": "B1", "area_percent_of_strongest": "<1", "kinetic_energy_and_motion": "O 83%, B 17%; stretches B–O"}, {"frequency_cm-1": 816, "symmetry": "A2", "area_percent_of_strongest": 2, "kinetic_energy_and_motion": "O 66%, B 34%"}, {"frequency_cm-1": 818, "symmetry": "B2", "area_percent_of_strongest": "<1", "kinetic_energy_and_motion": "O 88%; stretches B–O"}, {"frequency_cm-1": 833, "symmetry": "B1", "area_percent_of_strongest": "<1", "kinetic_energy_and_motion": "O 72%, B 28%"}, {"frequency_cm-1": 859, "symmetry": "A1", "area_percent_of_strongest": 3, "kinetic_energy_and_motion": "O 61%, B 39%; stretches B–O"}, {"frequency_cm-1": 884, "symmetry": "B1", "area_percent_of_strongest": "<1", "kinetic_energy_and_motion": "O 52%, B 48%; stretches B–O"}, {"frequency_cm-1": 910, "symmetry": "A2", "area_percent_of_strongest": 1, "kinetic_energy_and_motion": "O 56%, B 44%; stretches B–O"}, {"frequency_cm-1": 910, "symmetry": "B2", "area_percent_of_strongest": "<1", "kinetic_energy_and_motion": "O 53%, B 47%; stretches B–O"}, {"frequency_cm-1": 912, "symmetry": "B1", "area_percent_of_strongest": "<1", "kinetic_energy_and_motion": "B 50%, O 50%; stretches B–O"}, {"frequency_cm-1": 958, "symmetry": "A1", "area_percent_of_strongest": 1, "kinetic_energy_and_motion": "B 74%, O 26%; stretches B–O"}, {"frequency_cm-1": 968, "symmetry": "B2", "area_percent_of_strongest": 4, "kinetic_energy_and_motion": "B 78%, O 22%; stretches B–O"}, {"frequency_cm-1": 977, "symmetry": "B1", "area_percent_of_strongest": "<1", "kinetic_energy_and_motion": "B 81%, O 19%; stretches B–O"}, {"frequency_cm-1": 982, "symmetry": "A1", "area_percent_of_strongest": 2, "kinetic_energy_and_motion": "O 60%, B 40%; stretches B–O"}, {"frequency_cm-1": 992, "symmetry": "B2", "area_percent_of_strongest": "<1", "kinetic_energy_and_motion": "B 70%, O 30%; stretches B–O"}, {"frequency_cm-1": 1056, "symmetry": "A2", "area_percent_of_strongest": "<1", "kinetic_energy_and_motion": "B 65%, O 35%; stretches B–O"}, {"frequency_cm-1": 1056, "symmetry": "A1", "area_percent_of_strongest": "<1", "kinetic_energy_and_motion": "B 60%, O 40%; stretches B–O"}, {"frequency_cm-1": 1103, "symmetry": "B2", "area_percent_of_strongest": "<1", "kinetic_energy_and_motion": "O 59%, B 41%; stretches B–O"}, {"frequency_cm-1": 1104, "symmetry": "A2", "area_percent_of_strongest": 2, "kinetic_energy_and_motion": "B 82%, O 18%; stretches B–O"}, {"frequency_cm-1": 1109, "symmetry": "B1", "area_percent_of_strongest": "<1", "kinetic_energy_and_motion": "B 54%, O 46%; stretches B–O"}, {"frequency_cm-1": 1131, "symmetry": "A2", "area_percent_of_strongest": "<1", "kinetic_energy_and_motion": "O 59%, B 41%; stretches B–O"}, {"frequency_cm-1": 1152, "symmetry": "B2", "area_percent_of_strongest": "<1", "kinetic_energy_and_motion": "O 53%, B 47%; stretches B–O"}, {"frequency_cm-1": 1159, "symmetry": "A1", "area_percent_of_strongest": 3, "kinetic_energy_and_motion": "B 69%, O 31%; stretches B–O"}, {"frequency_cm-1": 1174, "symmetry": "B1", "area_percent_of_strongest": 2, "kinetic_energy_and_motion": "B 59%, O 41%; stretches B–O"}, {"frequency_cm-1": 1212, "symmetry": "A1", "area_percent_of_strongest": 19, "kinetic_energy_and_motion": "O 55%, B 45%; stretches B–O"}, {"frequency_cm-1": 1216, "symmetry": "B1", "area_percent_of_strongest": 4, "kinetic_energy_and_motion": "B 70%, O 30%; stretches B–O"}, {"frequency_cm-1": 1232, "symmetry": "A2", "area_percent_of_strongest": 12, "kinetic_energy_and_motion": "B 63%, O 37%; stretches B–O"}, {"frequency_cm-1": 1233, "symmetry": "B2", "area_percent_of_strongest": 2, "kinetic_energy_and_motion": "B 70%, O 30%; stretches B–O"}, {"frequency_cm-1": 1301, "symmetry": "B1", "area_percent_of_strongest": "<1", "kinetic_energy_and_motion": "B 69%, O 31%; stretches B–O"}, {"frequency_cm-1": 1335, "symmetry": "A1", "area_percent_of_strongest": 10, "kinetic_energy_and_motion": "B 65%, O 35%; stretches B–O"}, {"frequency_cm-1": 1352, "symmetry": "B2", "area_percent_of_strongest": 1, "kinetic_energy_and_motion": "B 72%, O 28%; stretches B–O"}, {"frequency_cm-1": 1368, "symmetry": "A2", "area_percent_of_strongest": "<1", "kinetic_energy_and_motion": "B 66%, O 34%; stretches B–O"}, {"frequency_cm-1": 1371, "symmetry": "A1", "area_percent_of_strongest": 8, "kinetic_energy_and_motion": "B 77%, O 23%; stretches B–O"}, {"frequency_cm-1": 1394, "symmetry": "B2", "area_percent_of_strongest": "<1", "kinetic_energy_and_motion": "B 70%, O 30%; stretches B–O"}, {"frequency_cm-1": 1471, "symmetry": "B1", "area_percent_of_strongest": "<1", "kinetic_energy_and_motion": "B 66%, O 34%; stretches B–O"}, {"frequency_cm-1": 1488, "symmetry": "A2", "area_percent_of_strongest": 3, "kinetic_energy_and_motion": "B 68%, O 32%; stretches B–O"}], "optical_modes_by_where_symmetry_allows_them": {"Raman": "27A2", "Raman and infrared": "26A1 + 26B1 + 26B2"}, "mean_electronic_permittivity": 3.27}, "ground_state": {"method": "r²SCAN", "program": "dft", "energy_above_hull_meV_per_atom": 7, "magnetic_order": "none"}, "notes_on_the_results": {"notes": ["In the vibration at 98 cm⁻¹, with the largest move of an atom taken as 0.1 Å, the first-order changes of length include 0.00 to +0.05 Å for Ag–O (2.39 to 2.83 Å long, and changing most at 2.49) and −0.15 Å for Ag–Ag (2.91 Å long).", "For the three strongest lines, the sites with at least 15% of the kinetic energy are: Ag (85%) in the A1 line at 98 cm⁻¹; B3 (30%) and O4 (28%) in the A1 line at 1212 cm⁻¹; O1 (60%) in the A1 line at 220 cm⁻¹. An element's sites are numbered in the structure's order.", "With a least direct gap of only 2.81 eV in r²SCAN, the Raman strengths are rough, and in our test a gap of 1.2 eV gave ZnO the wrong strongest line. They grow fast as a gap narrows, so any error in the gap shows in them, and a laser of 2.33 eV that is near the real gap, or above it, gives other strengths, by resonance.", "The remaining notes are on the crystal's structure and ground state.", "The crystal lies 7 meV per atom above another structure of this formula, one built by analogy with a form of LiB₃O₅, in space group Pna2_1 too but 11% larger in volume."]}, "run_times": {"this_property": ["r²SCAN DFPT Γ-point phonons, permittivity and Born charges with their ground state (36 atoms, 60 k-points, further k-points of its own for the field's response): 3.3 min on 16 vCPUs (AMD EPYC).", "r²SCAN DFPT Raman tensors and χ⁽²⁾ with their ground state (36 atoms, 54 k-points, further k-points of its own for the field's response): 1.9 min on 16 vCPUs (AMD EPYC).", "Together these used 83 vCPU-minutes."]}}